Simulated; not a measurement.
{"formula": "Rb2MnO4", "space_group": "Pnma", "property": "lattice thermal conductivity", "of": {"temperature_K": 300}, "method": {"name": "the phonons' Boltzmann equation with three-phonon, four-phonon and isotope scattering but none by spins, and wave-like tunnelling between branches, on forces from r²SCAN+U", "program": "The DFT code, phono3py 4.13 and FourPhonon 1.3, with our own scripts for the force constants", "known_error": "Our test against measurement left out runs that failed such a check."}, "notes": ["The crystal is taken as perfectly ordered, and any mixing of its elements on one kind of site, as in a solid solution, would usually lower the conductivity, and greatly if their masses differ widely.", "The forces are those of the ferromagnetic state that was calculated, at 0 K. Heat that the spins carry is left out, and so is their scattering of phonons. That scattering would lower the lattice's part, above all where the spins are disordered. In our test at 300 K, MnF₂, MnO and MnTe, and NiO and Fe₂O₃ with a U, came out at 0.7 to 1.4 times their measured conductivities, but Cr₂O₃ at 3.4 times.", "An element's sites are numbered in the order in which the structure lists them.", "Wavevectors q are in the reciprocal axes of the conventional cell.", "The remaining notes are on the crystal's structure and ground state.", "In our tests on oxides, the gap in r²SCAN with a U missed measured ones by 0.5 eV on average, and was about as often too wide as too narrow.", "r²SCAN+U can choose the wrong magnetic order, or give one to a crystal that really has none."], "caution": "Some of these results are doubtful; see the notes after them.", "structure": {"cell": {"a": 7.993, "b": 6.024, "c": 10.67}, "sites": [["Rb", "4c", 0.0163, 0.25, 0.1951], ["Rb", "4c", 0.3338, 0.25, 0.9094], ["Mn", "4c", 0.2661, 0.25, 0.579], ["O", "4c", 0.2066, 0.25, 0.4314], ["O", "4c", 0.4705, 0.25, 0.5848], ["O", "8d", 0.1901, 0.0294, 0.6487]], "relaxed_in": "r²SCAN+U (U = 1.7 eV on Mn)", "starting_structure": "a calculated one from the Materials Project"}, "values": {"conductivity_W_per_m_K": null}, "ground_state": {"method": "r²SCAN+U", "program": "dft", "energy_above_hull_meV_per_atom": 0, "magnetic_order": "ferromagnetic", "kind_of_order_is_decided_in_this_method": false}, "notes_on_the_results": {"notes": ["Those differ slightly, which adds to the error of any difference between the runs, and can by itself fail a check.", "The conductivity isn't settled, since the fitted force constants miss the harmonic forces by 6.0%, where the limit is 5%. That is a failure of the fit, which in a magnet or a metal can come of the electrons changing their state as the atoms move.", "The calculation gives its phonons a mean width of 23.1% of their frequencies, counting none as over 100%, which is too wide for the method, whose limit is 8%. That width may be the method's error, since the crystal has stiff bonds, with phonons up to 917 cm⁻¹, and where such bonds swing, as in a molecular ion, this method can overstate four-phonon scattering. Without four-phonon scattering, whose calculated rates are unsure once they are so high, the mean width would be 4.9%. The solution itself came to 0.42 W/(m K), as a mean over directions. That and the figures below may be far off, and count as no values. In our tests, crystals that were too anharmonic mostly came out at 0.4 to 0.9 times their measured conductivities, but CuI at 4 times. The force constants were fitted to the forces in 48 randomly displaced supercells, without the long-range forces of Born charges, which couldn't be calculated.", "By direction, the solution came to 0.45 W/(m K) along a, 0.43 along b and 0.38 along c.", "The heat capacity is 1.82 MJ/(m³ K). In displacements as large as classical thermal motion's, the cubic forces are 20% of the harmonic ones. The strongest bonds set that figure, which says little of a loosely held atom. Over all the modes, most of which carry little heat, the phonons' widths are on average 23.1% of their frequencies, and would be 4.9% without four-phonon scattering. Four-phonon collisions make 43% of the scattering of those that carry the heat.", "Half of the heat is carried by phonons below 32 cm⁻¹, and nine tenths below 77, in a spectrum that reaches 917 and whose widest gap runs from 393 to 826. Half is carried by free paths of over 2.9 nm, in modes that hold 0.69% of the heat capacity. Half is carried by phonons that are faster than 1.8 km/s, and half by those that live longer than 1.4 ps. These medians follow whichever modes still carry the heat, so more scattering can raise them.", "By frequency, in steps of 20 cm⁻¹ from zero, the shares of the heat are 24, 42, 17, 8, 3 and 1%, with 5% above 120. By branch, counted from the lowest at each wavevector, the first 6 carry 25, 28, 15, 5, 4 and 1%, and the other 78 together 21%.", "These are the 8 modes with the largest shares of the heat on this mesh of 175 wavevectors, each with its number of equivalent wavevectors, its frequency, speed and lifetime, and their joint share: branch 2 at q = (1/5, 0, 0), ×2, 16 cm⁻¹, 2.0 km/s, 8.2 ps, 4.5%; branch 2 at q = (1/5, 0, 1/5), ×4, 20 cm⁻¹, 2.1 km/s, 4.1 ps, 3.8%; branch 3 at q = (0, 0, 1/5), ×2, 20 cm⁻¹, 3.2 km/s, 3.8 ps, 3.7%; branch 3 at q = (1/5, 0, 0), ×2, 32 cm⁻¹, 3.5 km/s, 2.0 ps, 3.5%; branch 2 at q = (0, 1/7, 0), ×2, 19 cm⁻¹, 2.2 km/s, 5.2 ps, 3.5%; branch 1 at q = (1/5, 1/7, 1/5), ×8, 20 cm⁻¹, 2.0 km/s, 1.9 ps, 2.9%; branch 1 at q = (1/5, 0, 0), ×2, 13 cm⁻¹, 1.8 km/s, 6.0 ps, 2.6%; branch 3 at q = (1/5, 0, 1/5), ×4, 35 cm⁻¹, 3.1 km/s, 1.2 ps, 2.5%. The modes nearest Γ also stand for the longer waves that the mesh misses, so their shares, and those of the lowest frequencies, depend on the mesh. The four-phonon rates are sampled at random, so the lifetime and share of a mode that is scattered mostly that way can be far off.", "It would be 43% higher without four-phonon scattering, the same with one isotope of each element, and the same by relaxation times, which treat every collision as resisting the flow. Tunnelling between modes gives 67% of it, or 0.28 W/(m K), which is left out of the shares of the heat above. Our own correction for the longest sound waves, which phono3py's mesh samples poorly, gives 6% of the conductivity. In grains of 100 nm, whose walls scatter every phonon, it is 0.41 W/(m K), or 98% as much. That includes 0.28 W/(m K) of tunnelling, which was calculated again with the walls' scattering added to the modes' widths. Of the heat in those grains, tunnelling aside, half is carried below 32 cm⁻¹ and nine tenths below 78, and the lowest three branches carry 67%. With tunnelling, the conductivity within such a grain is 0.44 W/(m K) along a, 0.42 along b and 0.37 along c. Tunnelling isn't calculated again for the mean values without four-phonon scattering and with one isotope of each element, but is held at 0.28 W/(m K).", "By the fitted force constants, the lowest optical mode at Γ is 33 cm⁻¹, with 59% of its kinetic energy on Rb (36% on Rb2 and 23% on Rb1) and 31% on O (19% on O3); and the lowest mode of the waves that double the cell, at q = (0, 0, 1/2), is 26 cm⁻¹, moving the atoms mostly along b, with 53% of its kinetic energy on Rb (29% on Rb2 and 25% on Rb1), 27% on O (14% on O3) and 20% on Mn. Under 40 cm⁻¹ the fit can be off by tens of cm⁻¹, and can hide a weak instability. A mode can be low because its atoms are heavy, so these shares needn't show which atom is held most loosely.", "At 300 K its phonons are strongly damped. Heat then also shifts their frequencies, which is left out, and can change the value by a third or more. The widths and the four-phonon share may be too high, and the conductivity too low, since the crystal has stiff bonds, with phonons up to 917 cm⁻¹, and where such bonds swing, as in a molecular ion, this method can overstate four-phonon scattering.", "A separate calculation of its harmonic spectrum, by frozen waves, found no imaginary mode at its own wavevectors.", "The remaining notes are on the crystal's structure and ground state.", "The magnetic order is undecided, since the lowest states are too close to rank with confidence.", "The gap depends on the order: in r²SCAN+U and on the same k-points, another state, with opposed spins and no net moment, has a gap that is 0.27 eV wider."]}, "run_times": {"this_property": ["Drawing of randomly displaced supercells: 2 s on 4 vCPUs (AMD EPYC).", "r²SCAN+U single point, 32 runs (spin-polarised): from 5.4 min (84 atoms, 16 k-points) to 38 min (140 atoms, 12 k-points) on 16 vCPUs (AMD EPYC), summing to 8.6 h.", "r²SCAN+U single point, 7 runs (spin-polarised): from 10 min (140 atoms, 2×2×2 k-mesh) to 53 min (140 atoms, 40 k-points) on 32 vCPUs (AMD EPYC), summing to 2.2 h.", "r²SCAN+U single point, with its SCF unconverged, 10 runs (spin-polarised): from 25 min (84 atoms, 12 k-points) to 2.2 h (112 atoms, 12 k-points) on 16 vCPUs (AMD EPYC), summing to 14 h.", "r²SCAN+U single point, with its SCF unconverged, 6 runs (spin-polarised): from 29 min (140 atoms, 2×2×2 k-mesh) to 5.4 h (140 atoms, 40 k-points) on 32 vCPUs, summing to 9.7 h.", "r²SCAN+U single point, 14 runs (spin-polarised): from 56 min (112 atoms, 12 k-points) to 4.3 h (84 atoms, 48 k-points) on 32 vCPUs, summing to 31 h.", "r²SCAN+U single point, out of memory (140 atoms, 40 k-points, spin-polarised): 28 s on 32 vCPUs (Intel Xeon).", "PBEsol+U single point, 2 runs (28 atoms, 24 k-points, spin-polarised): 28 to 29 s each on 4 vCPUs (AMD EPYC).", "PBEsol+U single point, 2 runs (28 atoms, spin-polarised): 19 s (80 k-points) and 26 s (96 k-points) on 16 vCPUs (AMD EPYC).", "PBEsol+U search for the lowest filling of the orbitals (28 atoms, 8 k-points, spin-polarised, light settings): 6.4 min on 4 vCPUs (AMD EPYC).", "PBEsol+U relaxation (28 atoms, 54 k-points, spin-polarised, 6 steps): 32 s on 16 vCPUs (AMD EPYC).", "PBEsol+U single point with band energies, 2 runs (28 atoms, 80 k-points, spin-polarised): 17 s (bands at 4 k-points) and 31 s (bands at 68 k-points) on 16 vCPUs (AMD EPYC).", "phono3py and FourPhonon, phonon Boltzmann transport with three-phonon scattering and randomly sampled four-phonon processes, after a fit of force constants to given forces (28 atoms, 175 three-phonon q-points): 4.1 min on 16 vCPUs (AMD EPYC).", "Together these used 1753 vCPU-hours."]}}